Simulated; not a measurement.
{"formula": "Rb3Bi2Cl9", "space_group": "P321", "property": "electric field gradients and quadrupole couplings", "method": {"name": "r²SCAN+rVV10", "program": "dft", "known_error": "In our tests on 74 crystals, 83 quadrupole couplings of various elements lay typically 10% from the measured ones, and within 25% four times in five, though small ones can be far off."}, "notes": ["The gradients are for atoms at rest. Vzz is the tensor's principal value of largest size. A coupling is the size of eQVzz/h, for the isotope's tabulated quadrupole moment Q (Stone, IAEA, INDC(NDS)-0833, 2021, and for Bi arXiv:2503.19488). A site's number counts its element's sites in the structure's order. The gradients are calculated with harder PAW data than usual, which can change the gradients at elements other than Bi by about a tenth.", "Spin–orbit coupling is left out, which can move the gradients at and beside Bi. In our tests it moved some heavy elements' by next to nothing, and Bi's in Bi₂Se₃ by over half.", "The remaining notes are on the crystal's structure and ground state.", "Without spin–orbit coupling, the gap in r²SCAN+rVV10 of a compound of Pb, Bi or Po can be far wider than the real one, as it is in PbTe and Bi₂Te₃.", "With spin–orbit coupling a gap in r²SCAN+rVV10 is usually too narrow, so it needn't be nearer the real one than the gap without."], "values": {"sites": {"Rb1": {"Vzz_1e21_V_per_m2": 1.17, "asymmetry": 0.0, "isotope": "87Rb", "quadrupole_coupling_size_MHz": 3.77, "highest_NQR_line_MHz": 1.88}, "Rb2": {"Vzz_1e21_V_per_m2": 1.15, "asymmetry": 0.0, "isotope": "87Rb", "quadrupole_coupling_size_MHz": 3.7, "highest_NQR_line_MHz": 1.85}, "Bi": {"Vzz_1e21_V_per_m2": -4.5, "asymmetry": 0.0, "Vzz_axis": "along c", "isotope": "209Bi", "quadrupole_coupling_size_MHz": 46.0, "highest_NQR_line_MHz": 7.66}, "Cl1": {"Vzz_1e21_V_per_m2": 9.28, "asymmetry": 0.05, "isotope": "35Cl", "quadrupole_coupling_size_MHz": 18.3, "highest_NQR_line_MHz": 9.17}, "Cl2": {"Vzz_1e21_V_per_m2": 10.9, "asymmetry": 0.08, "isotope": "35Cl", "quadrupole_coupling_size_MHz": 21.4, "highest_NQR_line_MHz": 10.7}}}, "structure": {"cell": {"a": 7.473, "c": 9.313}, "sites": [["Rb", "1a", 0, 0, 0], ["Rb", "2d", "1/3", "2/3", 0.3509], ["Bi", "2d", "1/3", "2/3", 0.8109], ["Cl", "3e", 0.4438, 0, 0], ["Cl", "6g", 0.1366, 0.8042, 0.6614]], "relaxed_in": "r²SCAN+rVV10", "starting_structure": "a calculated one, made by putting other elements into a structure from the Materials Project or the Crystallography Open Database and relaxing it with the learned potential PET-OMat"}, "ground_state": {"method": "r²SCAN+rVV10", "program": "dft", "energy_above_hull_meV_per_atom": 34, "magnetic_order": "none"}, "notes_on_the_results": {"notes": ["By Löwdin's projections, Bi's p orbital along the axis of Vzz holds 0.64 electrons, and the two across it 0.62 each on average. These counts move charge from anions to cations, so they compare only between sites with like neighbours, and to about 0.03 electron. In our tests an imbalance of under 0.2 electron followed the gradient poorly.", "The remaining notes are on the crystal's structure and ground state.", "Another structure of this formula, one built by analogy with a form of Rb₃Bi₂Br₉, in space group P2_1/c, lies 20 meV per atom below the crystal."]}, "run_times": {"this_property": ["r²SCAN+rVV10 single point with electric field gradients (14 atoms, 100 k-points, 800 eV cutoff): 92 s on 4 vCPUs (Intel Xeon).", "r²SCAN+rVV10 single point (14 atoms, 100 k-points): 72 s on 4 vCPUs (Intel Xeon).", "Together these used 11 vCPU-minutes."]}}